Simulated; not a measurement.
{"formula": "AgCu2PS4", "space_group": "Pmn2_1", "property": "vacancy", "of": {"defect": "Ag vacancy", "charge": 0}, "method": {"name": "r²SCAN supercell, relaxed in a fixed cell", "program": "dft", "known_error": "In 25 pure metals the vacancy's energy was 0.3 eV from the measured one on average and up to 1.1 eV off, and five vacancies other than O's in compounds with a gap were 0.2 to 1.1 eV too low; no alloy or metallic compound was checked, and of magnetic compounds only two oxides, whose O vacancies were 0.3 and 0.9 eV too high."}, "notes": ["It is in a supercell of 64 atoms that repeats every 11.6 Å.", "In the compound the chemical potential of Ag is at most its element's, and wherever it is lower, the vacancy costs less by as much.", "This functional tends to spread holes that may really be localised, with a distortion and a deep level, and no starting structure was made to localise one.", "Only the neutral defect was calculated, though in a crystal with a gap a charged one may cost less.", "The remaining notes are on the crystal's structure and ground state.", "r²SCAN puts Cu's and Ag's filled d levels too high, so such a compound's gap is typically 0.6 to 1.1 eV too narrow, and can close."], "caution": "Some of these results are doubtful; see the notes after them.", "values": {"formation_energy_with_its_atom_put_in_its_element_eV": 0.25, "the_same_with_no_atom_moved_eV": 0.45, "element_as": "fcc Ag (space group Fm-3m)", "change_of_net_moment_muB": null}, "structure": {"cell": {"a": 7.634, "b": 6.267, "c": 6.176}, "sites": [["Ag", "2a", 0, 0.1481, 0], ["Cu", "4b", 0.2486, 0.3189, 0.501], ["P", "2a", 0, 0.813, 0.5087], ["S", "2a", 0, 0.1344, 0.5936], ["S", "2a", 0, 0.7789, 0.1741], ["S", "4b", 0.2204, 0.6624, 0.6334]], "relaxed_in": "r²SCAN", "starting_structure": "a calculated one from the Materials Project"}, "ground_state": {"method": "r²SCAN", "program": "dft", "energy_above_hull_meV_per_atom": 0, "magnetic_order": "none"}, "notes_on_the_results": {"notes": ["Relaxing moves the nearest atoms: 4 S by 0.08 to 0.19 Å inwards.", "It has no moment in this cell, where both spins share an odd number of electrons equally, though a lone vacancy would have at least one unpaired. The crystal's gap in r²SCAN is 1.52 eV, and the vacancy leaves 1.0 holes in the valence band or near it. Electrons or holes crowd the band of so small a cell, and an estimate of that, 0.16 eV, has been taken off the energy. Even so, the vacancy's energy can lie 0.5 eV from a lone one's.", "A learned potential (PET-OMat) gave DFT its first guess, and found no other low minimum by pushing the atoms around this vacancy."]}, "run_times": {"this_property": ["The learned potential PET-OMat, relaxations of a supercell with a vacancy (63 atoms, 1 defect position): 36 s on 16 vCPUs (AMD EPYC).", "r²SCAN relaxation in a fixed cell, 2 runs (8 k-points): 24 s (63 atoms, 4 steps) and 28 s (64 atoms, 5 steps) on 16 vCPUs (AMD EPYC).", "r²SCAN single point, 4 runs (63 atoms): from 19 s (8 k-points) to 46 s (8 k-points, spin-polarised) on 16 vCPUs (AMD EPYC), summing to 2.1 min.", "r²SCAN single point, 2 runs (16 atoms): 11 s (32 k-points) and 16 s (64 k-points) on 4 vCPUs (AMD EPYC).", "Together these used 59 vCPU-minutes.", "Its runs, timed or not, include those on the perfect crystal, but not any shared ones behind its element's energy."]}}